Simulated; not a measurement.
{"formula": "Sr2VN3", "space_group": "C2/c", "property": "point defect", "of": {"defect": "La on Sr's site", "site": ["Sr", "8f", 0.2456, 0.1109, 0.4228]}, "method": {"name": "r²SCAN supercell at one k-point, searched from several starting structures in PBEsol, corrected for its size, and set against HSE06's band edges", "program": "VASP 6.6.1, with our DFT code for the band edges and the permittivity, and pydefect 0.10.1 for the correction", "known_error": "Twenty donors' levels were 0.15 eV from measured ones on average, but the seven deeper than 0.1 eV were 0.4 off and the worst 1.4; formation energies were 0.5 eV off for Schottky and Frenkel pairs, nearly all in halides, and a like calculation of neutral oxygen vacancies was 0.8 eV off."}, "notes": ["Charges from +1 to −1 were calculated, in a supercell of 72 atoms whose images lie 10.2 Å apart. There, at one mean-value k-point, away from Γ, VASP relaxed eleven defect structures with PBEsol, and then, with r²SCAN, the best at each charge that the defect held. A relaxation stops, often at its first step in the second functional, once it is predicted to gain under 4 meV more in the first or 8 meV in the second, and that gain is counted. One that runs out of steps may have up to 50 meV left. The size correction (after Kumagai and Oba) uses a static permittivity of 15 to 25 by axis. Of two sites it is on the one that is lowest at a charge of +1, by 0.34 eV in PBEsol. Its other charges were started only there, and on another site its levels may differ.", "The remaining notes are on the crystal's structure and ground state.", "The gap in r²SCAN is typically 20 to 30% too narrow, by our tests."], "caution": "Some of these results are doubtful; see the notes after them.", "values": {"host_band_gap_eV": 2.54, "stable_charges": [1, 0], "further_charges_may_be_stable": true, "transition_levels": [{"charges": "+1/0", "above_valence_band_eV": 2.5, "below_conduction_band_eV": 0.03, "kind": "shallow donor"}], "formation_energy_with_fermi_level_at_valence_band_top_eV": {"+1": -2.44, "0": 0.06}, "formation_energy_with_fermi_level_in_mid_gap_eV": -1.17, "growth_for_these_energies": {"favours_the_defect": "most", "chemical_potentials_from_elements_at_0_K_eV": {"La": -0.5, "Sr": -0.04}, "in_equilibrium_with": ["solid La₂VN₃ (structure by analogy)"]}}, "structure": {"cell": {"a": 5.703, "b": 10.987, "c": 12.296, "beta": 90.75}, "sites": [["Sr", "8f", 0.2456, 0.1109, 0.4228], ["Sr", "8f", 0.2464, 0.1973, 0.8539], ["V", "8f", 0.2449, 0.4978, 0.3359], ["N", "4e", 0, 0.0237, 0.25], ["N", "4e", 0, 0.5516, 0.25], ["N", "8f", 0.2239, 0.3399, 0.3666], ["N", "8f", 0.2394, 0.0894, 0.0467]], "relaxed_in": "r²SCAN", "starting_structure": "a calculated one from the Materials Project"}, "ground_state": {"method": "r²SCAN", "program": "our DFT code", "energy_above_hull_meV_per_atom": 0, "magnetic_order": "none"}, "notes_on_the_results": {"notes": ["Aligned by the mean electrostatic potential, HSE06's valence-band top lies 0.40 eV below r²SCAN's, and its conduction-band bottom 0.28 eV above r²SCAN's, whose gap is 1.85 eV with the supercell's settings. Unless it is said below, a deep level stays put while those edges move, so its depth changes by that edge's shift.", "The level (+1/0) is shallow: no deeper state of its electron was found by a search that began in PBEsol, and a hydrogen-like model with a calculated band mass of 0.78 free-electron masses binds it by roughly 0.034 eV.", "At a charge of +1, it has 7 N at 2.53 to 2.91 Å, where Sr had 7 N at 2.61 to 2.97 Å.", "Where La has a partly filled d or f shell, its levels are less sure, since r²SCAN misplaces such a shell. At a charge of −1 the extra electrons spread widely from each of the search's usual starting structures that settled in PBEsol, whose conduction band lies too low. So four distorted starting structures were relaxed again at a k-point where that band lies 0.28 eV higher. None gave a settled structure with those electrons localised in the gap. A DX centre isn't ruled out.", "N₂ is taken as no richer than at 1000 K and 1 bar, and all else is at 0 K. With the Fermi level less than 2.44 eV above the valence-band top its energy is below zero, so it would form until it had pushed the Fermi level back.", "Only the nearest neighbours are listed, so longer bonds may be left out. HSE06 often makes so wide a gap too narrow, by a few tenths of an eV or, in the widest, by over 2 eV, so levels may lie further from one edge or both than is given, and one just inside the true gap may be missed. The edges' error also passes into the formation energies of charged states, and of those with a shallow or localised carrier."]}, "run_times": {"this_property": ["Our DFT code, r²SCAN single point (24 atoms, 30 k-points): 16 s on 4 vCPUs (AMD EPYC).", "Our DFT code, HSE06 single point with band energies (24 atoms, 30 k-points, bands at 5 k-points): 4.6 min on 16 vCPUs (AMD EPYC).", "Our DFT code, r²SCAN single point with band energies (24 atoms, 75 k-points, bands at 4 k-points): 12 s on 16 vCPUs (AMD EPYC).", "Our DFT code, r²SCAN DFPT Γ-point phonons, permittivity and Born charges with their ground state (24 atoms, 48 k-points, further k-points of its own for the field's response): 99 s on 16 vCPUs (AMD EPYC).", "pydefect, finite-size charge corrections, 15 runs: 2 to 3 s each on 4 vCPUs (AMD EPYC), summing to 32 s.", "Its runs, timed or not, include those on the perfect crystal, and any on an element, but not those behind its hull of competing phases."]}}